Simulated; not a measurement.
{"title": "HF breaking the Si–Si back bond of (*Si)₂SiF₂, on Si(111), with one F on each top Si atom (after 1 F₂)", "sort": "cleavage of a back bond", "process": "chemical etching, by neutral molecules or atoms in a vacuum, with no ions, light or solvent", "equation": "(*Si)₂SiF₂ + HF(g) → (*Si)SiF₃ + *SiH", "notation": "A star marks an atom that is bound to the rest of the solid, a dot a dangling bond, and (g) one molecule or atom in the gas.", "surface": "Si(111), with one F on each top Si atom. The surface had already been through (*Si)₃SiF + F₂(g) → (*Si)₂SiF₂ + *SiF. Each earlier step gave the lowest such product that a search found, whatever its barrier.", "molecules": ["HF, hydrogen fluoride"], "series": [{"series": "A molecule breaks one of a surface atom's bonds (the proton's relay: none; the surface: Si(111), with one F on each top Si atom; the site: 1; the bond: to *Si (a back bond); the atom's end groups: F₂; the atom's bonds to the solid: 2; the earlier steps: 1 × F₂)", "what_changes": "the etchant", "here": "HF"}, {"series": "A molecule breaks one of a surface atom's bonds (the etchant: HF; the proton's relay: none; the atom's end groups: F₂; the atom's bonds to the solid: 2; the earlier steps: 1 × F₂; the kind of bond: one to the solid)", "what_changes": "the surface and its site, and where an atom has unlike bonds the one that breaks", "here": "Si(111), with one F on each top Si atom; site 1; (*Si)₂SiF₂; bond to *Si (a back bond)"}, {"series": "A molecule breaks one of a surface atom's bonds (the etchant: HF; the proton's relay: none; the surface: Si(111), with one F on each top Si atom; the site: 1; the atom's end groups at first: F; the kind of bond: one to the solid; the earlier steps' gas: F₂)", "what_changes": "the number of earlier steps on that atom", "here": "1, (*Si)₂SiF₂, bond to *Si (a back bond)"}, {"series": "A molecule breaks one of a surface atom's bonds (the etchant: HX; the proton's relay: none; the surface: Si(111), with one X on each top Si atom; the site: 1; the bond: to *Si (a back bond); the atom's end groups: X₂; the atom's bonds to the solid: 2; the earlier steps: 1 × X₂)", "what_changes": "the halogen X", "here": "F"}], "method": {"slab": "The slab was cut from the bulk crystal, with 3 bilayers and an H-capped back. The lowest bilayer and its H are held. For this record DFT relaxed all but the 27 held atoms of the slab's 74 (Si₅₄H₉F₁₁), in a periodic cell of 11.53 by 11.53 Å at 120° (1.15 nm²) that is 25 Å high.", "dft": "Plane-wave PAW DFT, with a cutoff of 570 eV (around which the plane waves fade out), a 2×2 mesh of k-points shifted from Γ by 0.5 and 0.5 of a step, Gaussian smearing of 0.01 eV and a dipole correction. Each gas is one molecule in a box, at the same cutoff. Structures were converged on r²SCAN+rVV10's own forces, to 0.03 eV/Å unless a doubt says otherwise, by our optimiser, in which a learned potential only chooses the next point. Each energy is then a single point with a search for lower electronic states, magnetic ones included. The values in HSE06-D3(BJ), rev-vdW-DF2 and RPBE are such single points on r²SCAN+rVV10's structures, and not those methods' own minima or saddles. RPBE has no dispersion term, so can put a state that dispersion binds, as it does a large adsorbed molecule, far too high.", "search": "Paths were searched with the potential PET-MAD (PET-MAD-S 1.6, learned from r²SCAN without spin), with D3(BJ) added. From 2 choices of reacting atoms it relaxed 96 poses with the bonds half made, tried to climb from 2 of them to saddles, and drove the bonds from 10 other starts, and found 10 paths, repeats included. 2 of the lowest paths were then tried in DFT. The record gives one that runs downhill from the gas if there is one, and otherwise the lowest, preferring those without side reactions. Each saddle has a negative curvature in DFT, and was followed down on both sides. A lower path, or another reaction altogether, may exist. Any barrier between the gas and the path's start wasn't searched for in DFT. Beside those counts, a second search from 22 new starts, with another learned potential, offered DFT one further path. The lowest product was also sought by a second search, from new starts.", "clusters": "A value “on a cluster” is the slab's in HSE06-D3(BJ), plus the named method's less HSE06-D3(BJ)'s on H16F4Si7, which is cut from each structure around the reacting atoms, with H on its 15 cut bonds. A gas is its own cluster. Those runs are the DFT code's, all-electron and scalar-relativistic, with the functionals in x2c-TZVPPall with added diffuse functions, and with no counterpoise correction. CCSD(T) is on restricted Hartree–Fock orbitals, with a frozen core and frozen natural orbitals, in x2c-TZVPPall, and MP2 adds the step to x2c-QZVPPall with diffuse functions, without extrapolating. Whatever the cluster leaves out, such as most of a molecule's binding by dispersion, stays the hybrid's. As a test of the cut, the change from r²SCAN+rVV10 to HSE06-D3(BJ) in the barrier differs by 0.02 eV between cluster and slab, or 2% of that value. The lowest product has a cluster of its own, around its reacting atoms and any other changed bonds, which is cut from the surface before the step too. No test of that cut is given.", "zero_point_terms": "They are harmonic, from the vibrations of 11 atoms at and around the reacting bonds, with all the others held.", "warnings": "The optimiser's points go through the program's interface for dynamics, which can warn of a trajectory's energy whenever the search jumps to an unrelated structure. A real change of electronic state at a given structure shows against its single point, and is then listed as a doubt."}, "known_errors": ["Where 17 saddles from the same search were set against experiments, mostly for small molecules on silicon and metals, r²SCAN+rVV10's energy from the gas was off by 0.38 eV on average (70% of their mean size), and too low in 16. Against seven measured activation energies of eliminations from silanes, halodisilanes and germanes in the gas, r²SCAN+rVV10 with zero-point terms was off by 0.18 eV on average (8%), and missed our mark on the changes between like reactions (0.28 eV off, or about 100% of their mean size). On those molecules ωB97M-V (7%) and CCSD(T) (5%) met our marks. The highest step of one atom's removal didn't predict the measured activation energies of eight whole etches of Si and SiO₂, and missed our mark. Three of those, all by halogens or their atoms, had a stage for which no path to a stable product was found, and the other five were off by 0.8 eV on average (about 80%).", "In a random 44 steps with a whole barrier, a harder search from another seed moved that by a mean 0.04 eV (3%), and lowered no highest saddle by over 0.05 eV, but in two it found only a barrier 0.3 or 0.5 eV (5 or 48%) higher. Of eight with a partial or stray path, it lowered one by 1.05 eV (75% of those barriers' mean). Of 11 with no barrier, it gave a saddle in one. ", "Energies are electronic ones, extrapolated to no smearing, with no zero-point, thermal or entropy terms and no spin–orbit coupling. They hold for this slab and coverage, and the slab's size wasn't varied for this case.", "A surface that earlier steps prepared may not be in its lowest form. "], "doubts": ["The full, ordered layer is an idealised ending.", "In the surface before the step F74 lies 1.7 Å under Si46, where it may not get directly from the gas.", "Some of these results are doubtful; see the notes after them."], "reacting_bonds": {"mechanism_searched": "The reacting Si atom gains F, and the Si atom from which it parts gains H.", "site_and_mechanism": "directly", "bonds_to_form": ["Si46–F75", "Si45–H76"], "bonds_to_break": ["F75–H76", "Si46–Si45"]}, "outcome": "One saddle was found on the path.", "values": [{"quantity": "barrier", "definition": "The energy of the saddle less that of the path's start.", "eV": {"r²SCAN+rVV10": 1.21, "CCSD(T) on a cluster": 1.57, "HSE06-D3(BJ)": 1.38, "rev-vdW-DF2": 1.25, "RPBE": 1.44, "ωB97M-V on a cluster": 1.44}, "agreement": "The slab's 3 methods with dispersion span 0.17 eV, or 14% of r²SCAN+rVV10's value.", "zero_point_term_to_add_eV": {"r²SCAN+rVV10": -0.1}}, {"quantity": "saddle's energy from the gas", "definition": "The energy of the saddle less that of the reactants apart. It's negative where the saddle lies below the gas's level.", "eV": {"r²SCAN+rVV10": 0.98, "CCSD(T) on a cluster": 1.43, "HSE06-D3(BJ)": 1.25, "rev-vdW-DF2": 1.1, "RPBE": 1.54, "ωB97M-V on a cluster": 1.28}, "agreement": "The slab's 3 methods with dispersion agree on the sign, and span 0.27 eV, or 28% of r²SCAN+rVV10's value. RPBE, without dispersion, has the same sign as r²SCAN+rVV10.", "zero_point_term_to_add_eV": {"r²SCAN+rVV10": -0.04}}, {"quantity": "reverse barrier", "definition": "The energy of the saddle less that of the path's end.", "eV": {"r²SCAN+rVV10": 2.21, "CCSD(T) on a cluster": 2.6, "HSE06-D3(BJ)": 2.21, "rev-vdW-DF2": 2.13, "RPBE": 2.22, "ωB97M-V on a cluster": 2.45}, "agreement": "The slab's 3 methods with dispersion span 0.08 eV, or 4% of r²SCAN+rVV10's value.", "zero_point_term_to_add_eV": {"r²SCAN+rVV10": -0.09}}, {"quantity": "largest rise", "definition": "Each method's own largest rise from one state to a later one, between the reactants and the products, among the states that it calculated. In r²SCAN+rVV10 it's from the path's start to the saddle.", "eV": {"r²SCAN+rVV10": 1.21, "CCSD(T) on a cluster": 1.57, "HSE06-D3(BJ)": 1.38, "rev-vdW-DF2": 1.25, "RPBE": 1.54, "ωB97M-V on a cluster": 1.44}, "agreement": "The slab's 3 methods with dispersion span 0.17 eV, or 14% of r²SCAN+rVV10's value.", "zero_point_term_to_add_eV": {"r²SCAN+rVV10": -0.1}}, {"quantity": "adsorption energy", "definition": "The energy of the path's start less that of the reactants apart. It's negative where the gas binds, before it reacts. Only places near the reacting sites were searched.", "eV": {"r²SCAN+rVV10": -0.23, "CCSD(T) on a cluster": -0.13, "HSE06-D3(BJ)": -0.13, "rev-vdW-DF2": -0.15, "RPBE": 0.1, "ωB97M-V on a cluster": -0.16}, "agreement": "The slab's 3 methods with dispersion agree on the sign, and span 0.10 eV, or 43% of r²SCAN+rVV10's value. RPBE, without dispersion, has the opposite sign to r²SCAN+rVV10.", "zero_point_term_to_add_eV": {"r²SCAN+rVV10": 0.06}}, {"quantity": "reaction energy", "definition": "The energy of the path's end less that of the reactants apart. It's negative where the step releases energy. The product is the minimum in which this path ends, and may not be the lowest.", "eV": {"r²SCAN+rVV10": -1.23, "CCSD(T) on a cluster": -1.16, "HSE06-D3(BJ)": -0.96, "rev-vdW-DF2": -1.03, "RPBE": -0.68, "ωB97M-V on a cluster": -1.17}, "agreement": "The slab's 3 methods with dispersion agree on the sign, and span 0.27 eV, or 22% of r²SCAN+rVV10's value. RPBE, without dispersion, has the same sign as r²SCAN+rVV10.", "zero_point_term_to_add_eV": {"r²SCAN+rVV10": 0.04}}, {"quantity": "reaction energy to the lowest product found", "definition": "The same equation's energy, to the lowest product of a separate search over sites and conformers, which a learned potential proposed and DFT relaxed. No path to that product was calculated. This case's series take this value. Its route or site: directly. In it Si37 is bonded to H76, Si49, Si31 and Si50; Si46 is bonded to F75, F73, F64 and Si45; F75 is bonded to Si46; H76 is bonded to Si37.", "eV": {"r²SCAN+rVV10": -1.29, "CCSD(T) on a cluster": -1.22, "HSE06-D3(BJ)": -1.02, "rev-vdW-DF2": -1.08, "RPBE": -0.74, "ωB97M-V on a cluster": -1.23}, "agreement": "The slab's 3 methods with dispersion agree on the sign, and span 0.27 eV, or 21% of r²SCAN+rVV10's value. RPBE, without dispersion, has the same sign as r²SCAN+rVV10."}], "rate_constants": {"about": "log₁₀ of rates in s⁻¹ over one saddle at one site, by harmonic transition-state theory. Each takes its method's energies, and r²SCAN+rVV10's quantum vibrations of the atoms that the zero-point terms cover, with those under 50 cm⁻¹ raised to that. The spread is that of the methods with dispersion. It isn't the whole error, since tunnelling, other paths, anharmonic motion and the other atoms' entropy are left out. None is given where a barrier is too low for the theory, or from a molecule that the method binds by under 3kT. They haven't been checked against measurements, and aren't rates of growth or etching.", "tables": [{"of": "From the gas over the saddle. It's for a free site and an ideal gas at 1 Torr, and holds while adsorbed molecules mostly desorb again. None is given where they would mostly fill the site.", "rates": [{"celsius": 25, "log10_per_second": {"r²SCAN+rVV10": -12.9, "CCSD(T) on a cluster": -20.6, "HSE06-D3(BJ)": -17.4, "rev-vdW-DF2": -15.0, "RPBE": -22.4, "ωB97M-V on a cluster": -18.0}, "spread_in_decades": 7.7}, {"celsius": 250, "log10_per_second": {"r²SCAN+rVV10": -6.3, "CCSD(T) on a cluster": -10.6, "HSE06-D3(BJ)": -8.8, "rev-vdW-DF2": -7.5, "RPBE": -11.7, "ωB97M-V on a cluster": -9.2}, "spread_in_decades": 4.3}, {"celsius": 600, "log10_per_second": {"r²SCAN+rVV10": -2.6, "CCSD(T) on a cluster": -5.3, "HSE06-D3(BJ)": -4.2, "rev-vdW-DF2": -3.4, "RPBE": -5.9, "ωB97M-V on a cluster": -4.4}, "spread_in_decades": 2.7}]}, {"of": "From the path's start over the saddle. The molecule can desorb instead, so this doesn't rank gases by how readily they react.", "rates": [{"celsius": 25, "log10_per_second": {"r²SCAN+rVV10": -6.7, "CCSD(T) on a cluster": null, "HSE06-D3(BJ)": null, "rev-vdW-DF2": -7.6, "RPBE": null, "ωB97M-V on a cluster": -10.7}}, {"celsius": 250, "log10_per_second": {"r²SCAN+rVV10": 1.2, "CCSD(T) on a cluster": null, "HSE06-D3(BJ)": null, "rev-vdW-DF2": null, "RPBE": null, "ωB97M-V on a cluster": null}}]}, {"of": "Backwards from the path's end over the saddle.", "rates": [{"celsius": 25, "log10_per_second": {"r²SCAN+rVV10": -23.6, "CCSD(T) on a cluster": -30.2, "HSE06-D3(BJ)": -23.6, "rev-vdW-DF2": -22.4, "RPBE": -23.9, "ωB97M-V on a cluster": -27.8}, "spread_in_decades": 7.8}, {"celsius": 250, "log10_per_second": {"r²SCAN+rVV10": -8.1, "CCSD(T) on a cluster": -11.9, "HSE06-D3(BJ)": -8.1, "rev-vdW-DF2": -7.4, "RPBE": -8.3, "ωB97M-V on a cluster": -10.5}, "spread_in_decades": 4.5}, {"celsius": 600, "log10_per_second": {"r²SCAN+rVV10": 0.2, "CCSD(T) on a cluster": -2.1, "HSE06-D3(BJ)": 0.2, "rev-vdW-DF2": 0.6, "RPBE": 0.1, "ωB97M-V on a cluster": -1.2}, "spread_in_decades": 2.7}]}]}, "states": {"about": "All of these are r²SCAN+rVV10's, unless a key names another method. An atom's number is its place in the cell, and a bonded neighbour is any atom within about 1.3 times the sum of the covalent radii, which at a saddle can be a mere contact. Energies count from the surface before the step, with any arriving gas far away. An imaginary wavenumber is from DFT's curvature along a direction that the optimiser's model gave, so its size is a lower limit. Stiff vibrations are the harmonic ones above 1300 cm⁻¹, of the atoms around the reacting bonds alone. Bader's charges are left out where their basins were doubtful, and on a slab with covalent bonds between like atoms, where their signs can mislead. Löwdin's are on another scale, and are too positive by the electrons that their orbitals miss, as their mean shows. A slab's gap and edges are those of the whole thin slab at its k-points, surface states and underside included, so they aren't the material's own. Those points omit Γ, so they can overstate even the slab's gap, and serve only to compare states. Where a molecule has no bound empty level, its LUMO is a state of its box. The dipole is the whole cell's, and is positive where its positive end is on top.", "in_order": [{"state": "the surface before the step", "is": "a minimum", "lengths_Å": {"Si46–Si45": 2.36}, "bonded_neighbours_Å": {"Si45": "Si48 2.33, Si54 2.34, Si46 2.36, Si30 2.40", "Si46": "F64 1.60, F73 1.60, F74 2.25, Si37 2.36, Si45 2.36"}, "loewdin_charges_e": {"Si45": -0.13, "Si46": 1.27, "mean of all atoms": 0.05}, "gap_eV": {"r²SCAN+rVV10": 1.25, "HSE06-D3(BJ)": 1.7}, "band_edges_from_the_vacuum_eV": {"r²SCAN+rVV10": {"highest_filled": -6.83, "lowest_empty": -5.57}, "HSE06-D3(BJ)": {"highest_filled": -7.22, "lowest_empty": -5.52}}, "dipole_e_Å": -1.23}, {"state": "the arriving gas", "is": "a molecule of HF", "lengths_Å": {"F75–H76": 0.92}, "stiff_vibrations_per_cm": [4095], "bonded_neighbours_Å": {"F75": "H76 0.92", "H76": "F75 0.92"}, "loewdin_charges_e": {"F75": -0.46, "H76": 0.53, "mean of all atoms": 0.04}, "homo_lumo_gap_eV": {"r²SCAN+rVV10": 9.73, "HSE06-D3(BJ)": 10.74}}, {"state": "the path's start", "is": "a minimum", "energy_eV": -0.23, "lengths_Å": {"Si46–F75": 2.93, "Si45–H76": 3.6, "F75–H76": 0.93, "Si46–Si45": 2.37}, "stiff_vibrations_per_cm": [3929], "bonded_neighbours_Å": {"Si45": "Si48 2.34, Si54 2.35, Si46 2.37, Si30 2.43", "Si46": "F64 1.59, F73 1.60, F74 2.29, Si37 2.36, Si45 2.37", "F75": "H76 0.93", "H76": "F75 0.93"}, "loewdin_charges_e": {"Si45": -0.11, "Si46": 1.28, "F75": -0.46, "H76": 0.5, "mean of all atoms": 0.05}, "gap_eV": {"r²SCAN+rVV10": 1.25, "HSE06-D3(BJ)": 1.7}, "dipole_e_Å": -1.21}, {"state": "the saddle", "is": "a saddle", "energy_eV": 0.98, "lengths_Å": {"Si46–F75": 1.89, "Si45–H76": 1.87, "F75–H76": 1.09, "Si46–Si45": 2.72}, "angles_deg": {"H76–F75–Si46": 80, "Si45–Si46–F75": 75, "F75–H76–Si45": 156, "Si46–Si45–H76": 48}, "imaginary_wavenumber_per_cm": 589, "stiff_vibrations_per_cm": [1646], "bonded_neighbours_Å": {"Si45": "H76 1.87, Si48 2.32, Si54 2.37, Si30 2.38, Si46 2.72", "Si46": "F64 1.59, F73 1.61, F75 1.89, F74 2.06, Si37 2.36, Si45 2.72", "F75": "H76 1.09, Si46 1.89", "H76": "F75 1.09, Si45 1.87"}, "loewdin_charges_e": {"Si45": -0.21, "Si46": 1.47, "F75": -0.36, "H76": 0.33, "mean of all atoms": 0.05}, "gap_eV": {"r²SCAN+rVV10": 1.05, "HSE06-D3(BJ)": 1.48}, "dipole_e_Å": -1.28}, {"state": "the path's end", "is": "a minimum", "energy_eV": -1.23, "lengths_Å": {"Si46–F75": 1.58, "Si45–H76": 1.46, "F75–H76": 2.48, "Si46–Si45": 3.77}, "stiff_vibrations_per_cm": [2358], "bonded_neighbours_Å": {"Si45": "H76 1.46, Si54 2.31, Si48 2.33, Si30 2.36", "Si46": "F64 1.57, F75 1.58, F73 1.59, Si37 2.37", "F75": "Si46 1.58", "H76": "Si45 1.46"}, "loewdin_charges_e": {"Si45": 0.06, "Si46": 1.69, "F75": -0.46, "H76": -0.06, "mean of all atoms": 0.05}, "gap_eV": {"r²SCAN+rVV10": 1.36, "HSE06-D3(BJ)": 1.8}, "dipole_e_Å": -1.23, "other_bonds_since_the_reactants": "Si46–F74 parted"}]}, "structures": {"about": "Positions in Å of the reacting groups and the atoms that hold them, with the vacuum along +z. The minima and saddles are r²SCAN+rVV10's. The slab is periodic in its plane, so two bonded atoms may be printed a cell apart.", "the path's start": "Si30 3.85 2.25 11.55; Si37 5.96 5.47 13.89; Si45 3.96 2.14 13.98; Si46 4.53 4.10 15.17; Si48 5.90 0.98 14.57; Si54 1.98 1.01 14.54; F64 5.48 3.63 16.36; F73 3.38 4.96 15.88; F74 3.26 4.84 13.42; F75 3.14 2.70 17.34; H76 2.58 1.96 17.30", "the saddle": "Si30 3.85 2.26 11.51; Si37 5.97 5.45 13.86; Si45 3.98 2.19 13.88; Si46 4.44 4.44 15.34; Si48 5.88 1.05 14.57; Si54 2.04 0.99 14.50; F64 5.30 3.71 16.45; F73 3.97 5.83 16.03; F74 3.19 4.96 13.78; F75 2.81 3.76 16.02; H76 3.02 3.00 15.26", "the path's end": "Si30 3.85 2.21 11.44; Si37 6.01 5.56 14.06; Si45 3.89 2.10 13.79; Si46 4.97 4.89 16.08; Si48 5.87 1.12 14.55; Si54 1.98 1.02 14.53; F64 5.77 5.64 17.20; F73 3.45 5.32 16.24; F74 3.47 5.32 13.66; F75 5.04 3.36 16.45; H76 3.77 3.46 14.32"}, "notes_on_the_results": {"doubts": ["By the path's end, Si46–F74 parted too. The equation doesn't show that, and the energies include it."]}, "run_times": ["search for the lowest product with the learned potential PET-MAD and D3(BJ), 2 runs (74 to 76 atoms): 204 to 275 s each on 16 vCPUs (AMD EPYC).", "r²SCAN+rVV10 relaxation, with the learned potential PET-MAD choosing the steps, 9 runs (72 to 76 atoms): 29 to 140 s each on 16 vCPUs (AMD EPYC, Intel Xeon).", "r²SCAN+rVV10 single point, with a search for lower electronic states, 12 runs (72 to 76 atoms): 42 to 82 s each on 16 vCPUs (AMD EPYC).", "r²SCAN+rVV10 relaxation of a molecule in the DFT code, with the learned potential PET-MAD choosing the steps, 2 runs (2 atoms): 11 to 16 s each on 8 vCPUs (AMD EPYC).", "r²SCAN+rVV10 single point of a molecule in the DFT code, with a search for lower electronic states, 2 runs (2 atoms): 17 to 18 s each on 8 vCPUs (AMD EPYC).", "relaxations with the learned potential PET-MAD and D3(BJ) (74 atoms): 139 s on 8 vCPUs (AMD EPYC).", "search for the step's paths with the learned potential PET-MAD and D3(BJ) (76 atoms): 1,148 s on 16 vCPUs (AMD EPYC).", "starts for a second search with the learned potential PET-MAD and D3(BJ) (76 atoms): 170 s on 8 vCPUs (AMD EPYC).", "searches for saddles and their ends with a learned potential, and not DFT (76 atoms): 24 s on one shared H100.", "single points on a second search's paths with the learned potential PET-MAD and D3(BJ) (76 atoms): 38 s on 4 vCPUs (AMD EPYC).", "r²SCAN+rVV10 search for saddles and their ends in the DFT code, with the learned potential PET-MAD choosing the steps (76 atoms): 419 s on 16 vCPUs (AMD EPYC).", "first guesses at the step's saddles with the learned potential PET-MAD and D3(BJ) (76 atoms): 195 s on 16 vCPUs (AMD EPYC).", "relaxations with a learned potential, and not DFT (76 atoms): 39 s on one shared H100.", "checks of the proposed structures with the learned potential PET-MAD and D3(BJ) (76 atoms): 32 s on 8 vCPUs (Intel Xeon).", "rev-vdW-DF2 single point, with a search for lower electronic states, 2 runs (74 to 76 atoms): 36 to 40 s each on 16 vCPUs (AMD EPYC).", "RPBE single point, with a search for lower electronic states, 2 runs (74 to 76 atoms): 26 s each on 16 vCPUs (AMD EPYC).", "HSE06-D3(BJ) single point, with a search for lower electronic states, 2 runs (74 to 76 atoms): 16 s each on one H200.", "ωB97M-V single point, with a search for lower electronic states (76 atoms): 40 s on one H200.", "rev-vdW-DF2 single point of a molecule in the DFT code, with a search for lower electronic states (2 atoms): 9 s on 8 vCPUs (AMD EPYC).", "RPBE single point of a molecule in the DFT code, with a search for lower electronic states (2 atoms): 6 s on 8 vCPUs (AMD EPYC).", "HSE06-D3(BJ) single point of a molecule in the DFT code, with a search for lower electronic states (2 atoms): 12 s on 8 vCPUs (AMD EPYC).", "rev-vdW-DF2 single points on 3 structures in the DFT code, with a search for lower electronic states (76 atoms): 116 s on 16 vCPUs (AMD EPYC).", "RPBE single points on 3 structures in the DFT code, with a search for lower electronic states (76 atoms): 89 s on 16 vCPUs (AMD EPYC).", "HSE06-D3(BJ) single points on 3 structures in the DFT code, with a search for lower electronic states (76 atoms): 45 s on one H200.", "r²SCAN+rVV10 force constants by finite differences in the DFT code, 4 runs (74 to 76 atoms): 334 to 624 s each on 16 vCPUs (AMD EPYC).", "r²SCAN+rVV10 force constants by finite differences in the DFT code (2 atoms): 25 s on 8 vCPUs (AMD EPYC).", "single points of a molecule or a capped cluster in HSE06-D3(BJ), ωB97M-V, r²SCAN+rVV10, in a triple-zeta basis, in the DFT code, 7 runs (2 to 27 atoms): 3 to 29 s each on 8 vCPUs (AMD EPYC, Intel Xeon).", "CCSD(T) of a molecule or a capped cluster in a triple-zeta basis, with MP2 in a quadruple-zeta one, in the DFT code, 6 runs (25 to 27 atoms): 81 to 192 s each on 32 vCPUs (AMD EPYC, Intel Xeon).", "CCSD(T) of a molecule or a capped cluster in a triple-zeta basis, with MP2 in a quadruple-zeta one, in the DFT code (2 atoms): 4 s on 8 vCPUs (AMD EPYC)."]}